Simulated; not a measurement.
{"formula": "SiC", "space_group": "R3m", "property": "surface energy and band edges", "of": {"face": "(0 0 0 1)", "terminations": ["C, with Si at 0.62 Å beneath it as cut", "Si, with C at 0.63 Å beneath it as cut"]}, "method": {"name": "r²SCAN on a slab", "program": "dft"}, "notes": ["The cut breaks 12.2 Si–C (1.89 Å) bonds per nm², for the two new faces together.", "The slab's two sides differ, so its energy and stress are their means, and any pair of numbers is in the order of the terminations.", "The slab is bare and stoichiometric. A learned potential (PET-OMat) chose its cut.", "The remaining notes are on the crystal's structure and ground state.", "The gap in r²SCAN is typically 20 to 30% too narrow, by our tests."], "caution": "Some of these results are doubtful; see the notes after them.", "values": {"mean_surface_energy_J_per_m2": null, "ionisation_energy_eV": null, "electron_affinity_eV": null}, "structure": {"cell": {"a": 3.079, "c": 52.864}, "sites": [["Si", "3a", 0, 0, 0], ["Si", "3a", 0, 0, 0.0953], ["Si", "3a", 0, 0, 0.2381], ["Si", "3a", 0, 0, 0.381], ["Si", "3a", 0, 0, 0.5238], ["Si", "3a", 0, 0, 0.6191], ["Si", "3a", 0, 0, 0.8095], ["C", "3a", 0, 0, 0.0357], ["C", "3a", 0, 0, 0.131], ["C", "3a", 0, 0, 0.2739], ["C", "3a", 0, 0, 0.4168], ["C", "3a", 0, 0, 0.5595], ["C", "3a", 0, 0, 0.6548], ["C", "3a", 0, 0, 0.8453]], "relaxed_in": "r²SCAN", "starting_structure": "a calculated one from the Materials Project", "slab": {"atoms": 28, "thickness_A": 35.2, "surface_cell": {"a": 3.08, "b": 3.08, "gamma": 120.0}}}, "ground_state": {"method": "r²SCAN", "program": "dft", "energy_above_hull_meV_per_atom": 0, "magnetic_order": "none"}, "notes_on_the_results": {"notes": ["As cut, the slab has an electric field inside, from a polar cut or from charge that passes between its sides, and it wasn't relaxed. Another termination of this face needn't have one. Such a field tilts a slab's levels, and makes its energy depend on its thickness. So its figures are unreliable, and none is given as a value."], "on_the_method": {"known_error": "None applies, since it gives no value."}}, "run_times": {"this_property": ["The learned potential PET-OMat, first guess at the structure, which DFT may not use (14 atoms): 9 s on 4 vCPUs (AMD EPYC).", "The learned potential PET-OMat, screening and relaxations of candidate slabs, 4 runs (at most 128 atoms): from 31 s (1 face) to 7.1 min (13 faces) on 16 vCPUs, summing to 16 min.", "r²SCAN relaxation in a fixed cell, 8 runs (cell with vacuum): from 42 s (98 atoms, 4 k-points, 5 steps) to 10 min (168 atoms, 18 k-points, 8 steps) on 16 vCPUs (Intel Xeon), summing to 28 min.", "r²SCAN single point, 19 runs: from 13 s (28 atoms, 80 k-points) to 14 min (168 atoms, 36 k-points, cell with vacuum) on 16 vCPUs (Intel Xeon), summing to 51 min.", "r²SCAN single point, 5 runs: from 15 s (14 atoms, 98 k-points) to 45 s (14 atoms, 264 k-points) on 4 vCPUs (Intel Xeon), summing to 2.4 min.", "r²SCAN single point with band energies (154 atoms, 12 k-points, bands at 22 k-points, cell with vacuum): 4.0 min on 16 vCPUs (Intel Xeon).", "r²SCAN single point with band energies, 2 runs (14 atoms, bands at 1 k-point): 7 s (64 k-points) and 7 s (49 k-points) on 4 vCPUs (Intel Xeon).", "HSE06 single point with band energies (14 atoms, 64 k-points, bands at 1 k-point): 11 s on 16 vCPUs (Intel Xeon).", "HSE06 single point, 3 runs (cell with vacuum): from 3.9 min (98 atoms, 4 k-points) to 13 min (112 atoms, 8 k-points) on 16 vCPUs (Intel Xeon), summing to 22 min.", "Together these used 32 vCPU-hours.", "These runs were for 5 cuts of its faces together."]}}